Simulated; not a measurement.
{"formula": "Ca3AlN3", "space_group": "P2_1/c", "property": "elastic stiffness", "method": {"name": "r²SCAN, from the stresses under strains of about 1% with the atoms relaxed, at 0 K", "program": "dft", "known_error": "In our tests of r²SCAN on semiconductors and insulators without moments, the bulk modulus was typically 6% from the measured one (167 crystals), and the shear modulus 4%, mostly too high (57)."}, "notes": ["The constants are the independent ones, in Voigt's notation, with x along a and y in the plane of a and b.", "The first three moduli are a polycrystal's, as Hill's means of Reuss's and Voigt's bounds, and they give the sound speeds and the Debye temperature. The hydrostatic bulk modulus is a single crystal's, in the limit of zero pressure. The minimum conductivity is Cahill's estimate of what vibrations alone would carry in the same solid fully disordered, at high temperature, and isn't the crystal's.", "An elastically stable crystal can still have unstable vibrations.", "The remaining notes are on the crystal's structure and ground state.", "The gap in r²SCAN is typically 20 to 30% too narrow, by our tests."], "values": {"bulk_modulus_GPa": 103, "shear_modulus_GPa": 53.3, "young_modulus_GPa": 136, "poisson_ratio": 0.28, "elastically_stable": true, "elastic_constants_GPa": {"C11": 184, "C12": 55.8, "C13": 84.2, "C22": 178, "C23": 58.9, "C33": 167, "C44": 64.8, "C55": 66.4, "C66": 37.0, "C15": 5.9, "C25": 6.2, "C35": -6.6, "C46": 10.3}, "density_g_per_cm3": 3.09, "hydrostatic_bulk_modulus_GPa": 102, "bulk_modulus_bounds_GPa": [102, 103], "shear_modulus_bounds_GPa": [51.1, 55.6], "universal_anisotropy_index": 0.45, "bulk_over_shear_modulus": 1.92, "young_moduli_along_x_y_z_GPa": [136, 152, 120], "linear_compressibilities_along_x_y_z_per_TPa": [2.85, 3.65, 3.26], "longitudinal_sound_speed_km_per_s": 7.5, "transverse_sound_speed_km_per_s": 4.16, "mean_sound_speed_km_per_s": 4.63, "debye_temperature_K": 565, "minimum_lattice_thermal_conductivity_W_per_m_K": 1.5}, "measured": ["Measured: density 2.993 g/cm³ (monoclinic, single crystal, calculated from X-ray cell)."], "structure": {"cell": {"a": 6.854, "b": 6.099, "c": 9.761, "beta": 93.83}, "sites": [["Ca", "4e", 0.076, 0.1419, 0.1495], ["Ca", "4e", 0.3529, 0.7175, 0.8047], ["Ca", "4e", 0.3729, 0.2069, 0.9238], ["Al", "4e", 0.1601, 0.5904, 0.0601], ["N", "4e", 0.1033, 0.0389, 0.3823], ["N", "4e", 0.2585, 0.6242, 0.5288], ["N", "4e", 0.3397, 0.0685, 0.6762]], "relaxed_in": "r²SCAN", "starting_structure": "a calculated one from the Materials Project"}, "ground_state": {"method": "r²SCAN", "program": "dft", "energy_above_hull_meV_per_atom": 0, "magnetic_order": "none"}, "run_times": {"this_property": ["r²SCAN relaxation in a fixed cell for the elastic constants, 9 runs (28 atoms, 48 k-points): from 22 s (1 step) to 2.5 min (5 steps) on 4 vCPUs, summing to 10 min."]}}